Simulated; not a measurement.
{"property": "capture of carriers at a defect's level", "host": "zinc-blende GaAs", "formula": "GaAs", "space_group": "F-43m", "defect": "Tc on a site of Ga", "symbol": "Tc_Ga", "level": "(+1/0)", "series": ["Capture at the levels of Tc_Ga in zinc-blende GaAs", "Capture at the (+1/0) level of Tc_Ga in zinc-blende GaAs, alone and with a neighbouring defect", "Capture at the (+1/0) level of defects on a site of Ga in zinc-blende GaAs", "Capture at the (+1/0) level of Tc on a cation's site, in several hosts"], "method": "Every value is calculated by DFT, and not measured, in our plane-wave PAW DFT code. Each is under its method's name: the screened hybrid HSE06; DD-r²SCAN, which is r²SCAN with a share of 1/ε∞ = 0.086 of unscreened exact exchange; the middle-range hybrid HISS; or plain r²SCAN, whose gap is too narrow. The cell has 216 sites, on r²SCAN's lattice, with one mean-value k-point and smooth cutoffs centred on 330 eV (HSE06 and HISS) and 480 eV (DD-r²SCAN and r²SCAN). The defect's runs and the band edges take large frozen cores for As. Each charge's start came from a search of many sites, shapes and spins in r²SCAN and HSE06. HSE06 relaxed those starts. To find two states that a downhill path joins, one charge's structure is then given the other charge and relaxed. Each method relaxed both states at those spins, and followed each along the line through the minima, with closed shells kept unpolarised. Lower electronic states were searched for at both minima's structures, and not at the other points. The points take a looser SCF tolerance than the default, which moved a test's energy by under 0.2 meV. Where the carrier leaves its orbital on the defect, the difference of the two curves is extended as a straight line. Levels have Kumagai and Oba's correction (Phys. Rev. B 89, 195205), and count from that method's own band edges. The ions beyond the cell are added, as a second vibration that a point charge displaces, to the relaxation energies, Huang–Rhys factors, light, barriers and cross-sections. Cross-sections follow Alkauskas, Yan and Van de Walle (Phys. Rev. B 90, 075202), on each method's anharmonic curves. All take HSE06's electron–phonon coupling with the bands within 26 meV of the edge, uncorrected for the cell's charge, and a point charge's Sommerfeld factor at HSE06's harmonic mean mass. That analysis is by our own code. There is no spin–orbit coupling, dispersion term, vibrational entropy or narrowing of the gap by vibrations.", "lab_check": {"result": "This kind missed most of the marks that were set before it was compared with measurements. Only its levels passed. The figures are HSE06's, mostly for Si, Ge and GaN, and no gate oxide or silicon nitride was checked.", "levels": "Passed in HSE06 and DD-r²SCAN, and missed in the other two. 55 of 57 were found, and missed by 0.13 eV on average (10% of the gap), and by up to 0.67. DD-r²SCAN's missed by 0.13, HISS's by 0.18 and r²SCAN's by 0.28. Differences within a host missed by 0.14 eV, which is 90% of their mean size, though those over 0.2 eV had the right sign in 93% of pairs. The only three in oxides (Ga₂O₃ and ZnO) were all about 0.4 eV too shallow (34 to 71% of their depth). HSE06's gaps of GaN and AlN are 8% too narrow, and the other hybrids' 5 to 16% too wide. Oxides' gaps may be further off.", "relaxation_energies": "Missed. 20 were too large by 0.17 eV on average (53% of the measured mean), as an offset and not a factor, and the other hybrids' were larger still. In GaN about 0.07 eV of that comes from how the measured ones are defined. Changes within a host were good to 28%, and those over 0.1 eV had the right sign in 96% of pairs. Ten phonon energies were 37% too low, largely as they leave out the ions beyond the cell.", "light": "Missed. All 16 energies were too low, by 0.45 eV on average (17%; DD-r²SCAN's missed by 12% and HISS's by 11%) and by up to 1.3 in ZnO, though changes over 0.2 eV within a host all had the right sign. Ten widths in GaN were within 11% on average, but their order was unreliable.", "cross_sections": "Missed badly. 30 of 44 got a value. The 16 that release under three times their relaxation energy were off by a median factor of 10, and by up to 10⁵. The other 14 were off by a median factor of about 6,000, and by up to 10¹⁰ or more, nearly all too low, as were all 7 at attractive centres.", "barriers": "Missed. The cross-sections' own had a value for only 11, which missed by 0.02 eV on average, or as much as their size. Of the 16 classical barriers on the curves, 8 were under 0.1 eV, and the rest were 0.12 to 2.3 eV. So a high barrier or a small cross-section here doesn't show that the real capture is slow."}, "known_error": "A random sample, of 69 levels of 25 defects, was repeated in HSE06 in a cell about twice as large, at one k-point. In gaps over 2 eV the levels moved by 0.3% of the gap on average, the relaxation energies by 1.5% of their mean and the barriers by 5% of theirs. In narrower gaps those were 1.3%, 7% and 27%, the last mostly in a few cases. Cross-sections typically moved under twofold, but at worst by over 10⁵ (in Ge). By the later, fuller set of those repeats, about one in nine distances between the minima, and one in seven Huang–Rhys factors, moved by 10% or more. Searching 26 crossings in all coordinates changed their barriers by about 20% of their mean, and lowered 5 by over 0.1 eV. In a small cell, VASP's HSE06 repeated 172 sums of the two relaxation energies to 0.3% of their mean in the wider gaps, and to 0.5% in the narrower. In one more it ended in another electronic state, and was 55% higher. A barrier that rests on an extended curve is rough. Searching 47 defects again, with three times the random moves, found a state that was over 0.1 eV lower at 5 of their 154 stable charges (3%), all in oxides.", "definitions": "Q is the mass-weighted distance along the straight line from the higher charge's minimum (x = 0) to the lower's (x = 1). A charge's relaxation energy is its energy at the other's structure above its own minimum. Its phonon energy is from the cell's curvature along Q about that minimum, and its Huang–Rhys factor counts the phonons in its relaxation. A barrier on the curves is the least classical energy at which the two states meet, with the carrier at its band's edge. Tunnelling or a crossing off the line can make a real activation energy far lower, and a repulsive centre's field adds to it. Marcus's is (released − λ)²/4λ, for the mean relaxation energy λ, where the two are within twofold. A capture is inverted if it releases more than the final charge's relaxation energy. Light's energies are vertical ones, between the level and that band's edge. They're given where they lie in the gap and both charges keep the carrier on the defect, and don't show that it glows. A width is at half height, for a Gaussian. It takes one vibration along the line for all those in the cell, and so is narrower than they would give wherever soft and stiff ones both take part. A cross-section is for direct capture by many phonons alone, into one final structure, and is the coefficient over √(3kT/m), with the density-of-states mass. It leaves out capture through excited or hydrogen-like states, other vibrations, Auger capture and light, so a real one can be far larger. The carrier is taken to be in its band, though many oxides trap holes by themselves. A host's atom between the sites, with an empty site beside it, has sometimes just swung aside by about 1 Å, with its bonds whole. A small v is a vacancy.", "notes_with_values_in_HSE06_unless_they_name_another_method": ["Some of these results are doubtful; see the notes after them."], "band_gap_eV": {"HSE06": 1.35, "DD-r²SCAN": 1.35, "HISS": 1.72, "r²SCAN": 0.96}, "level_above_valence_band_eV": {"HSE06": 0.13, "DD-r²SCAN": 0.19, "HISS": 0.21, "r²SCAN": 0.04}, "distance_between_the_minima_u½Å": {"HSE06": 1.05, "DD-r²SCAN": 1.03, "HISS": 1.09, "r²SCAN": 0.97}, "longest_move_of_an_atom_Å": {"HSE06": 0.04, "DD-r²SCAN": 0.04, "HISS": 0.04, "r²SCAN": 0.03}, "part_of_each_relaxation_energy_from_ions_beyond_the_cell_eV": 0.01, "states": [{"charge": 1, "net_spin_μB": 1, "structure_in_HSE06": "One Tc lies on a 4-fold site of Ga, with 4 As at 2.40 Å.", "relaxation_energy_eV": {"HSE06": 0.07, "DD-r²SCAN": 0.07, "HISS": 0.08, "r²SCAN": 0.06}, "phonon_energy_meV": {"HSE06": 21, "DD-r²SCAN": 20, "HISS": 21, "r²SCAN": 20}, "Huang_Rhys_factor": {"HSE06": 3.2, "DD-r²SCAN": 3.0, "HISS": 3.5, "r²SCAN": 2.7}}, {"charge": 0, "net_spin_μB": 0, "structure_in_HSE06": "One Tc lies on a 4-fold site of Ga, with 4 As at 2.40 Å.", "relaxation_energy_eV": {"HSE06": 0.07, "DD-r²SCAN": 0.07, "HISS": 0.08, "r²SCAN": 0.06}, "phonon_energy_meV": {"HSE06": 21, "DD-r²SCAN": 21, "HISS": 22, "r²SCAN": 21}, "Huang_Rhys_factor": {"HSE06": 3.2, "DD-r²SCAN": 3.0, "HISS": 3.5, "r²SCAN": 2.7}}], "electron_capture": {"reaction": "Tc_Ga(+1) + e⁻ → Tc_Ga(0)", "centre": "attractive", "energy_released_eV": {"HSE06": 1.22, "DD-r²SCAN": 1.15, "HISS": 1.51, "r²SCAN": 0.92}, "barrier_on_the_curves_eV": {"HSE06": "over 2.5", "DD-r²SCAN": "over 2.5", "HISS": "over 2.5", "r²SCAN": 2.39}, "Marcus's_barrier_eV": {"HSE06": "over 2.5", "DD-r²SCAN": "over 2.5", "HISS": "over 2.5", "r²SCAN": "over 2.5"}, "emitted_light_eV": {"HSE06": 1.14, "DD-r²SCAN": 1.08, "HISS": 1.43, "r²SCAN": 0.85}, "its_width_at_0_K_eV": {"HSE06": 0.1, "DD-r²SCAN": 0.1, "HISS": 0.11, "r²SCAN": 0.09}, "absorbed_light_that_frees_the_carrier_eV": {"HSE06": 1.29, "DD-r²SCAN": 1.22, "HISS": 1.59}, "doubts_on_the_cross_section": "In HSE06 the capture releases over three times its relaxation energy, where one vibration gives far too little, and other routes usually take over. An attractive centre often captures much faster through its hydrogen-like states.", "direct_multiphonon_cross_section_at_300_K_cm²": {"HSE06": "under 1e-24", "DD-r²SCAN": "under 1e-24", "HISS": "under 1e-24", "r²SCAN": "under 1e-24"}, "in_HSE06": {"coupling_eV_per_u½Å": 0.0013, "coupling_taken_at": "Tc_Ga(+1)", "Sommerfeld_factor_at_300_K": 3.2}}, "hole_capture": {"reaction": "Tc_Ga(0) + h⁺ → Tc_Ga(+1)", "centre": "neutral", "energy_released_eV": {"HSE06": 0.13, "DD-r²SCAN": 0.19, "HISS": 0.21, "r²SCAN": 0.04}, "barrier_on_the_curves_eV": {"HSE06": 0.01, "DD-r²SCAN": 0.06, "HISS": 0.06, "r²SCAN": 0.0}, "Marcus's_barrier_eV": {"HSE06": 0.01, "DD-r²SCAN": 0.05, "HISS": 0.05, "r²SCAN": 0.0}, "emitted_light_eV": {"HSE06": 0.06, "DD-r²SCAN": 0.12, "HISS": 0.13}, "its_width_at_0_K_eV": {"DD-r²SCAN": 0.09, "HISS": 0.1}, "absorbed_light_that_frees_the_carrier_eV": {"HSE06": 0.21, "DD-r²SCAN": 0.26, "HISS": 0.29, "r²SCAN": 0.1}, "doubts_on_the_cross_section": "The coupling along the line is very weak, as it is where symmetry forbids it, so other vibrations, or a band just past the edge, may carry the capture.", "direct_multiphonon_cross_section_at_300_K_cm²": {"HSE06": 1.1e-17, "DD-r²SCAN": 4.2e-18, "HISS": 4.6e-18, "r²SCAN": 6.7e-18}, "its_range_among_the_hybrids_in_decades": 0.4, "in_HSE06": {"coupling_eV_per_u½Å": 0.0007, "coupling_taken_at": "Tc_Ga(+1)", "Sommerfeld_factor_at_300_K": 1.0, "coefficient_at_300_K_cm³_per_s": 1.7e-10, "cross_section_cm²": {"150 K": 1.4e-17, "450 K": 9.4e-18}, "its_activation_energy_near_300_K_eV": -0.01}}, "agreement_between_methods": {"the_level_lies": {"in the gap's lower half": "HSE06, DD-r²SCAN, HISS and r²SCAN"}, "the_lower_barrier_on_the_curves_is": {"the hole's": "HSE06, DD-r²SCAN, HISS and r²SCAN"}, "the_electron's_capture_is": {"inverted": "HSE06, DD-r²SCAN, HISS and r²SCAN"}, "the_hole's_capture_is": {"inverted": "HSE06, DD-r²SCAN and HISS", "not inverted": "r²SCAN"}, "range_of_λ_among_the_hybrids_as_percent_of_its_mean": 15}, "atoms_in_HSE06": {"orbital_that_takes_the_carrier": "By Löwdin's projections at x = 0.5 and one k-point, which can make like atoms differ, it has 70% on Tc1 (mostly d), and 3% on the half of the atoms that is furthest from the defect.", "bonds_and_near_distances_that_change_most_Å_from_+1_to_0": ["Ga5–As1 2.512 → 2.472", "As2–Ga1 2.510 → 2.472", "Ga2–As3 2.507 → 2.472", "Ga3–As4 2.507 → 2.472", "Ga4–As1 2.494 → 2.472", "Ga6–As1 2.493 → 2.472"], "columns": "atom | place at x = 0, in Å from the defect's middle | move to x = 1, in Å | moments at x = 0 and 1, in μB | Bader charges likewise", "nearest_atoms": ["Tc1 | 0.00 0.00 0.00 | -0.01 0.00 0.00 | 0.85 0.00 | 0.45 0.39", "As1 | -1.38 1.38 -1.39 | -0.01 0.01 0.01 | 0.00 0.00 | -0.67 -0.68", "As2 | 1.37 -1.38 -1.41 | 0.00 0.00 0.02 | 0.00 0.00 | -0.67 -0.68", "As3 | 1.38 1.40 1.39 | 0.00 0.00 -0.01 | 0.00 0.00 | -0.67 -0.68", "As4 | -1.40 -1.38 1.38 | 0.00 0.00 -0.01 | 0.00 0.00 | -0.67 -0.68", "Ga1 | 2.83 -2.83 0.02 | -0.01 0.01 -0.03 | 0.02 0.00 | 0.81 0.80", "Ga2 | 2.83 2.85 -0.05 | -0.01 -0.01 0.03 | 0.02 0.00 | 0.80 0.79", "Ga3 | -2.85 -2.83 -0.05 | 0.01 0.01 0.03 | 0.02 0.00 | 0.80 0.79", "Ga4 | 0.01 2.85 -2.85 | -0.02 -0.01 0.01 | 0.00 0.00 | 0.80 0.80", "Ga5 | -2.85 2.85 0.02 | 0.01 -0.01 -0.03 | 0.02 0.00 | 0.81 0.80", "Ga6 | -2.85 -0.01 -2.85 | 0.01 0.02 0.01 | 0.00 0.00 | 0.80 0.80"]}, "curves_in_HSE06": {"columns": "x | Q in u½Å | the cell's energy in eV above its own minimum, of Tc_Ga(+1) | of Tc_Ga(0). Brackets mark a point that the curve leaves out, as one charge's electrons are changing their state there or before it, and a dash one that wasn't obtained.", "points": ["-7.31 | -7.67 | 2.583 | 3.508", "-5.25 | -5.51 | 1.385 | 2.069", "-3.35 | -3.52 | 0.587 | 1.044", "-1.58 | -1.66 | 0.135 | 0.380", "0.00 | 0.00 | 0.000 | 0.059", "0.25 | 0.26 | 0.003 | 0.033", "0.50 | 0.52 | 0.014 | 0.015", "0.75 | 0.79 | 0.032 | 0.004", "1.00 | 1.05 | 0.057 | 0.000", "2.53 | 2.65 | 0.374 | 0.146", "4.08 | 4.29 | (0.976) | 0.613", "5.60 | 5.88 | – | 1.413", "7.16 | 7.51 | – | 2.615"]}, "host_crystal": {"primitive_cell_Å": ["2.8340 -2.8341 0.0000", "-2.8340 0.0000 -2.8340", "2.8340 2.8341 0.0000"], "supercell_matrix": [[3, 6, 3], [3, 0, 3], [3, 0, -3]], "nearest_image_Å": 17, "means_over_directions_in_r²SCAN": {"optical_permittivity": 11.67, "static_permittivity": 13.6, "mean_longitudinal_optical_phonon_meV": 36}, "masses_of_one_band_and_valley_in_HSE06": {"electron": {"density_of_states": 0.061, "harmonic_mean": 0.061}, "hole": {"density_of_states": 0.58, "harmonic_mean": 0.13}}}, "notes_on_the_results": {"notes_with_values_in_HSE06_unless_they_name_another_method": ["In this host bonds that should be equal can come out slightly unequal. "]}, "run_times": ["HSE06 relaxation and search for lower electronic states in our DFT code, 3 runs (216 atoms): 87 to 103 s each on one H100.", "HSE06 in our DFT code: both charges' relaxations, the points of both curves, and the searches for lower electronic states (216 atoms): 579 s on one H100.", "HSE06 relaxation of the perfect supercell, and band edges in the primitive cell, in our DFT code (216 atoms): 11 s on one H200.", "HSE06 electron–phonon couplings with the band edges in our DFT code (216 atoms): 210 s on one H100.", "DD-r²SCAN in our DFT code: both charges' relaxations, the points of both curves, and the searches for lower electronic states (216 atoms): 1,048 s on one H100.", "DD-r²SCAN relaxation of the perfect supercell, and band edges in the primitive cell, in our DFT code (216 atoms): 18 s on one H200.", "HISS in our DFT code: both charges' relaxations, the points of both curves, and the searches for lower electronic states (216 atoms): 725 s on one H100.", "HISS relaxation of the perfect supercell, and band edges in the primitive cell, in our DFT code (216 atoms): 22 s on one H200.", "r²SCAN in our DFT code: both charges' relaxations, the points of both curves, and the searches for lower electronic states (216 atoms): 4,693 s on 32 vCPUs (AMD EPYC 9755).", "r²SCAN relaxation of the perfect supercell, and band edges in the primitive cell, in our DFT code (216 atoms): 35 s on 32 vCPUs (AMD EPYC)."]}